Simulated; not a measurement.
{"formula": "Li5TcO6", "space_group": "C2/m", "property": "Bader charges", "method": {"name": "r²SCAN, with Bader's analysis of the density", "program": "our DFT code", "known_error": "In our tests on over 100 crystals, our DFT code's and VASP's mean charges of an element differed by 0.01 e in the median, and by about 0.3 e at most, in perchlorates, where our DFT code's match a calculation with all the electrons."}, "notes": ["A Bader charge is not an oxidation state: in a salt it's usually smaller, and in an alloy it also counts how the atoms share the space.", "Our own script averages the atoms' charges, and gives any maximum of the density on a bond between two like atoms of a non-metal or metalloid to those atoms.", "The remaining notes are on the crystal's structure and ground state.", "The gap in r²SCAN is typically 20 to 30% too narrow, by our tests."], "values": {"mean_charges_e": {"Li": 0.9, "Tc": 2.72, "O": -1.2}, "mean_basin_volumes_Å3": {"Li": 2.8, "Tc": 8.2, "O": 13.2}}, "structure": {"cell": {"a": 5.005, "b": 8.648, "c": 4.977, "beta": 109.93}, "sites": [["Li", "2a", 0, 0, 0], ["Li", "4g", 0, 0.3244, 0], ["Li", "4h", 0, 0.1669, 0.5], ["Tc", "2d", 0, 0.5, 0.5], ["O", "4i", 0.2713, 0, 0.728], ["O", "8j", 0.2312, 0.3463, 0.7341]], "relaxed_in": "r²SCAN", "starting_structure": "a calculated one from the Open Quantum Materials Database"}, "ground_state": {"method": "r²SCAN", "program": "our DFT code", "energy_above_hull_meV_per_atom": 0, "magnetic_order": "none"}, "run_times": {"this_property": ["Our DFT code, r²SCAN single point with Bader charges (12 atoms, 448 k-points): 27 s on 4 vCPUs (Intel Xeon)."]}}